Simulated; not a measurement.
{"formula": "Y2Ir2Si2C", "space_group": "C2/m", "property": "orbital make-up of the electronic states", "method": {"name": "r²SCAN, with Löwdin's projections of the states", "program": "our DFT code", "known_error": "In our tests on 61 crystals, our DFT code and VASP agreed within 0.05 eV on a centre and 1 point on a share nine times in ten, but another choice of orbitals often changes a share by 10 to 60% of itself, and typically moves a centre by 0.1 eV, or by 0.3 for an early metal's d and 0.7 for a metal's p."}, "notes": ["Our DFT code projects the states on free atoms' orbitals, made orthogonal by Löwdin's method, and our own script averages over energy, so counts and shares are approximate.", "A shell's centre is the mean energy of the middle 80% of its filled states, over all its element's atoms, and its marks are the means around their 10% and 90% points. Its count includes its share of the bonds, so a formally empty shell has one too.", "Energies are from the Fermi level, and states are counted down to −12 eV, or −17 for Y 4d, Si 3p and C 2p. A shell may have gaps between its marks, so its centre is a mean and needn't be a level. Weight in a distant band can pull a mark far out, and the centre too.", "Densities of states are of both spins, and are converged to about 5%, except beside narrow peaks and in dips. Those at the Fermi level are averaged over about 0.1 eV, so beside a steep edge they take in its tail.", "The rest of the states lies in shells that aren't named, such as most elements' outer s, or in no orbital, as between the atoms. Most metals' empty p shells aren't projected on, so their neighbours' counts and shares take in part of that weight.", "The d shell of Y is wide enough to take in part of the neighbours' states, so its weight in the filled states and at the Fermi level can be too high.", "These states are calculated without spin–orbit coupling, which would split Ir 5d."], "structure": {"cell": {"a": 10.902, "b": 3.989, "c": 6.948, "beta": 129.26}, "sites": [["Y", "4i", 0.432, 0, 0.6984], ["Ir", "4i", 0.2058, 0, 0.0992], ["Si", "4i", 0.1465, 0, 0.686], ["C", "2a", 0, 0, 0]], "relaxed_in": "r²SCAN", "starting_structure": "a calculated one from the Alexandria database"}, "values": {"filled_shells": {"Y 4d": {"electrons_per_atom": 2.2, "centre_eV": -3.16, "lower_mark_eV": null, "upper_mark_eV": -0.5}, "Ir 5d": {"electrons_per_atom": 7.7, "centre_eV": -4.36, "lower_mark_eV": -6.9, "upper_mark_eV": -1.8}, "Si 3p": {"electrons_per_atom": 2.9, "centre_eV": -4.21, "lower_mark_eV": -7.1, "upper_mark_eV": -1.3}, "C 2p": {"electrons_per_atom": 3.2, "centre_eV": -5.43, "lower_mark_eV": -7.2, "upper_mark_eV": -1.9}}, "states_at_the_fermi_level_per_eV_per_atom": 0.4, "mean_states_per_eV_per_atom_in_ranges_from_the_fermi_level": {"−1.5 to 0 eV": 0.36, "−0.3 to 0 eV": 0.33, "0 to 0.3 eV": 0.47, "0 to 1.5 eV": 0.5}, "shares_at_the_fermi_level_percent": {"Y 4d": 39, "Ir 5d": 31, "Si 3p": 15, "C 2p": 7, "the rest": 7}, "states_at_the_fermi_level_per_eV_per_atom_of_its_element": {"Y 4d": 0.55, "Ir 5d": 0.44, "Si 3p": 0.21, "C 2p": 0.21}}, "ground_state": {"method": "r²SCAN", "program": "our DFT code", "energy_above_hull_meV_per_atom": 93, "magnetic_order": "none"}, "notes_on_the_results": {"notes": ["Part of Y 4d lies far down, among the s bands, which pull its lower mark down to −8.7 eV, so that isn't given as a value.", "Within 1.5 eV of the Fermi level the density of states, per eV and atom and averaged over about 0.1 eV, is highest (0.54) at +0.75 eV. Within 1.5 eV of the Fermi level it is lowest (0.25) at −0.35 eV."]}, "run_times": {"this_property": ["Our DFT code, r²SCAN single point with density of states (7 atoms, 10×10×10 k-mesh, 19×19×19 k-mesh for the density of states): 73 s on 16 vCPUs (Intel Xeon)."]}}